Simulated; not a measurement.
{"formula": "NaTiO(PO4)", "space_group": "P2_1/c", "property": "shifts of the vibrations at Γ with pressure", "method": {"name": "harmonic modes at Γ, from force constants by perturbation theory in r²SCAN, in cells with 2% less and more volume, with the shape and atoms relaxed", "program": "The DFT code, with our own scripts for the modes and their slopes", "known_error": "In our tests on 14 insulators without moments, half of 62 measured slopes, all under 10 cm⁻¹ per GPa, were met within 0.4, and nine in ten within 1.1."}, "notes": ["A Grüneisen parameter is −d ln ν/d ln V, and a slope is that times the frequency over the bulk modulus, both at zero pressure and 0 K.", "In our tests, two codes' Grüneisen parameters differed by up to 0.15 for lines above 170 cm⁻¹, and mostly by up to 0.4 for those from 90 to 150, and none under 90 was compared. For a line near 90 cm⁻¹ that pressure softens fast, they were −5.9 and −4.4.", "Polar modes are taken at their transverse frequencies.", "The cell's angles change too, so the axes' changes needn't add up to the volume's.", "The remaining notes are on the crystal's structure and ground state.", "In a wide-gap oxide of Ti, V, Nb, Ta, Mo or W, the gap in r²SCAN is typically 0 to 15% below the measured edge of absorption, by our tests."], "caution": "The crystal's structure or ground state is in some doubt; see the notes after the results.", "values": {"highest_mode_slope_cm-1_per_GPa": 4.4, "highest_mode_gruneisen_parameter": 0.36, "least_gruneisen_parameter_of_modes_from_50_cm-1": -1.4, "modes": [{"frequency_cm-1": 71, "symmetry": "Ag", "allowed_in": "Raman", "gruneisen_parameter": -1.4, "slope_cm-1_per_GPa": -1.1, "kinetic_energy_and_motion": "Na 71%, Ti 18%"}, {"frequency_cm-1": 87, "symmetry": "Bu", "allowed_in": "infrared", "gruneisen_parameter": 1.2, "slope_cm-1_per_GPa": 1.1, "kinetic_energy_and_motion": "Na 81%"}, {"frequency_cm-1": 89, "symmetry": "Bg", "allowed_in": "Raman", "gruneisen_parameter": 0.1, "slope_cm-1_per_GPa": 0.1, "kinetic_energy_and_motion": "Na 78%, O 19%"}, {"frequency_cm-1": 90, "symmetry": "Au", "allowed_in": "infrared", "gruneisen_parameter": 0.0, "slope_cm-1_per_GPa": 0.0, "kinetic_energy_and_motion": "Na 96%"}, {"frequency_cm-1": 102, "symmetry": "Ag", "allowed_in": "Raman", "gruneisen_parameter": 2.1, "slope_cm-1_per_GPa": 2.3, "kinetic_energy_and_motion": "Na 52%, Ti 24%, O 23%"}, {"frequency_cm-1": 121, "symmetry": "Bg", "allowed_in": "Raman", "gruneisen_parameter": 0.8, "slope_cm-1_per_GPa": 1.1, "kinetic_energy_and_motion": "O 64%, Na 19%, P 16%"}, {"frequency_cm-1": 129, "symmetry": "Ag", "allowed_in": "Raman", "gruneisen_parameter": -0.4, "slope_cm-1_per_GPa": -0.6, "kinetic_energy_and_motion": "O 56%, Ti 36%"}, {"frequency_cm-1": 150, "symmetry": "Bu", "allowed_in": "infrared", "gruneisen_parameter": 3.0, "slope_cm-1_per_GPa": 4.9, "kinetic_energy_and_motion": "Na 51%, O 23%, Ti 23%"}, {"frequency_cm-1": 153, "symmetry": "Ag", "allowed_in": "Raman", "gruneisen_parameter": -0.1, "slope_cm-1_per_GPa": -0.2, "kinetic_energy_and_motion": "O 58%, Ti 18%, P 18%"}, {"frequency_cm-1": 158, "symmetry": "Au", "allowed_in": "infrared", "gruneisen_parameter": -0.2, "slope_cm-1_per_GPa": -0.4, "kinetic_energy_and_motion": "O 60%, Ti 33%"}, {"frequency_cm-1": 158, "symmetry": "Bg", "allowed_in": "Raman", "gruneisen_parameter": 0.9, "slope_cm-1_per_GPa": 1.6, "kinetic_energy_and_motion": "O 41%, Na 25%, Ti 22%"}, {"frequency_cm-1": 160, "symmetry": "Au", "allowed_in": "infrared", "gruneisen_parameter": 3.6, "slope_cm-1_per_GPa": 6.2, "kinetic_energy_and_motion": "Na 86%"}, {"frequency_cm-1": 162, "symmetry": "Au", "allowed_in": "infrared", "gruneisen_parameter": 0.8, "slope_cm-1_per_GPa": 1.3, "kinetic_energy_and_motion": "O 70%, P 19%; shifts PO₄ groups"}, {"frequency_cm-1": 164, "symmetry": "Ag", "allowed_in": "Raman", "gruneisen_parameter": 1.0, "slope_cm-1_per_GPa": 1.8, "kinetic_energy_and_motion": "O 50%, Ti 18%, Na 18%"}, {"frequency_cm-1": 167, "symmetry": "Bg", "allowed_in": "Raman", "gruneisen_parameter": 2.8, "slope_cm-1_per_GPa": 5.0, "kinetic_energy_and_motion": "O 77%, Na 15%; turns PO₄ groups"}, {"frequency_cm-1": 180, "symmetry": "Bg", "allowed_in": "Raman", "gruneisen_parameter": 2.48, "slope_cm-1_per_GPa": 4.9, "kinetic_energy_and_motion": "Na 83%"}, {"frequency_cm-1": 185, "symmetry": "Ag", "allowed_in": "Raman", "gruneisen_parameter": 0.19, "slope_cm-1_per_GPa": 0.4, "kinetic_energy_and_motion": "O 44%, Ti 29%, P 22%"}, {"frequency_cm-1": 191, "symmetry": "Bu", "allowed_in": "infrared", "gruneisen_parameter": 0.3, "slope_cm-1_per_GPa": 0.6, "kinetic_energy_and_motion": "O 36%, Na 33%, Ti 29%"}, {"frequency_cm-1": 202, "symmetry": "Ag", "allowed_in": "Raman", "gruneisen_parameter": 3.12, "slope_cm-1_per_GPa": 6.9, "kinetic_energy_and_motion": "Na 48%, O 48%"}, {"frequency_cm-1": 209, "symmetry": "Bg", "allowed_in": "Raman", "gruneisen_parameter": 0.71, "slope_cm-1_per_GPa": 1.6, "kinetic_energy_and_motion": "Ti 69%"}, {"frequency_cm-1": 209, "symmetry": "Bu", "allowed_in": "infrared", "gruneisen_parameter": -0.41, "slope_cm-1_per_GPa": -0.9, "kinetic_energy_and_motion": "O 52%, Ti 22%, Na 21%"}, {"frequency_cm-1": 219, "symmetry": "Au", "allowed_in": "infrared", "gruneisen_parameter": 1.6, "slope_cm-1_per_GPa": 3.8, "kinetic_energy_and_motion": "O 67%, P 24%; shifts PO₄ groups"}, {"frequency_cm-1": 234, "symmetry": "Au", "allowed_in": "infrared", "gruneisen_parameter": 0.96, "slope_cm-1_per_GPa": 2.4, "kinetic_energy_and_motion": "O 90%"}, {"frequency_cm-1": 238, "symmetry": "Ag", "allowed_in": "Raman", "gruneisen_parameter": 0.41, "slope_cm-1_per_GPa": 1.1, "kinetic_energy_and_motion": "Ti 54%, O 43%"}, {"frequency_cm-1": 242, "symmetry": "Bg", "allowed_in": "Raman", "gruneisen_parameter": 0.93, "slope_cm-1_per_GPa": 2.4, "kinetic_energy_and_motion": "O 75%; turns PO₄ groups"}, {"frequency_cm-1": 243, "symmetry": "Bu", "allowed_in": "infrared", "gruneisen_parameter": -0.11, "slope_cm-1_per_GPa": -0.3, "kinetic_energy_and_motion": "O 79%"}, {"frequency_cm-1": 250, "symmetry": "Bu", "allowed_in": "infrared", "gruneisen_parameter": 0.19, "slope_cm-1_per_GPa": 0.5, "kinetic_energy_and_motion": "O 60%, Ti 32%"}, {"frequency_cm-1": 256, "symmetry": "Au", "allowed_in": "infrared", "gruneisen_parameter": 0.24, "slope_cm-1_per_GPa": 0.7, "kinetic_energy_and_motion": "O 46%, Na 31%, Ti 16%"}, {"frequency_cm-1": 258, "symmetry": "Bu", "allowed_in": "infrared", "gruneisen_parameter": 0.56, "slope_cm-1_per_GPa": 1.6, "kinetic_energy_and_motion": "O 63%, Na 19%"}, {"frequency_cm-1": 266, "symmetry": "Ag", "allowed_in": "Raman", "gruneisen_parameter": -0.69, "slope_cm-1_per_GPa": -2.0, "kinetic_energy_and_motion": "O 51%, Ti 30%"}, {"frequency_cm-1": 268, "symmetry": "Ag", "allowed_in": "Raman", "gruneisen_parameter": 1.08, "slope_cm-1_per_GPa": 3.2, "kinetic_energy_and_motion": "Na 46%, O 43%"}, {"frequency_cm-1": 272, "symmetry": "Bg", "allowed_in": "Raman", "gruneisen_parameter": 0.63, "slope_cm-1_per_GPa": 1.9, "kinetic_energy_and_motion": "O 64%, Ti 20%"}, {"frequency_cm-1": 274, "symmetry": "Bu", "allowed_in": "infrared", "gruneisen_parameter": -0.44, "slope_cm-1_per_GPa": -1.3, "kinetic_energy_and_motion": "O 38%, Ti 37%, Na 22%"}, {"frequency_cm-1": 285, "symmetry": "Bu", "allowed_in": "infrared", "gruneisen_parameter": 1.32, "slope_cm-1_per_GPa": 4.1, "kinetic_energy_and_motion": "Ti 49%, O 45%"}, {"frequency_cm-1": 287, "symmetry": "Bg", "allowed_in": "Raman", "gruneisen_parameter": 0.61, "slope_cm-1_per_GPa": 1.9, "kinetic_energy_and_motion": "O 81%, P 16%"}, {"frequency_cm-1": 288, "symmetry": "Au", "allowed_in": "infrared", "gruneisen_parameter": 1.05, "slope_cm-1_per_GPa": 3.3, "kinetic_energy_and_motion": "Ti 49%, O 47%"}, {"frequency_cm-1": 290, "symmetry": "Ag", "allowed_in": "Raman", "gruneisen_parameter": 0.13, "slope_cm-1_per_GPa": 0.4, "kinetic_energy_and_motion": "O 54%, Na 20%, Ti 17%"}, {"frequency_cm-1": 299, "symmetry": "Bu", "allowed_in": "infrared", "gruneisen_parameter": 0.77, "slope_cm-1_per_GPa": 2.5, "kinetic_energy_and_motion": "O 53%, Na 24%, P 19%; shifts PO₄ groups"}, {"frequency_cm-1": 303, "symmetry": "Au", "allowed_in": "infrared", "gruneisen_parameter": 0.38, "slope_cm-1_per_GPa": 1.3, "kinetic_energy_and_motion": "O 95%; turns PO₄ groups"}, {"frequency_cm-1": 305, "symmetry": "Ag", "allowed_in": "Raman", "gruneisen_parameter": 0.98, "slope_cm-1_per_GPa": 3.2, "kinetic_energy_and_motion": "O 81%"}, {"frequency_cm-1": 305, "symmetry": "Bg", "allowed_in": "Raman", "gruneisen_parameter": 1.3, "slope_cm-1_per_GPa": 4.3, "kinetic_energy_and_motion": "O 75%, P 19%; shifts PO₄ groups"}, {"frequency_cm-1": 318, "symmetry": "Bu", "allowed_in": "infrared", "gruneisen_parameter": 0.28, "slope_cm-1_per_GPa": 1.0, "kinetic_energy_and_motion": "O 93%; turns PO₄ groups"}, {"frequency_cm-1": 325, "symmetry": "Ag", "allowed_in": "Raman", "gruneisen_parameter": 0.89, "slope_cm-1_per_GPa": 3.2, "kinetic_energy_and_motion": "O 69%, Ti 20%"}, {"frequency_cm-1": 329, "symmetry": "Bg", "allowed_in": "Raman", "gruneisen_parameter": 0.73, "slope_cm-1_per_GPa": 2.6, "kinetic_energy_and_motion": "O 45%, Na 30%, Ti 21%"}, {"frequency_cm-1": 331, "symmetry": "Au", "allowed_in": "infrared", "gruneisen_parameter": 0.68, "slope_cm-1_per_GPa": 2.4, "kinetic_energy_and_motion": "O 42%, Na 37%, Ti 20%"}, {"frequency_cm-1": 337, "symmetry": "Bg", "allowed_in": "Raman", "gruneisen_parameter": 0.42, "slope_cm-1_per_GPa": 1.6, "kinetic_energy_and_motion": "O 76%"}, {"frequency_cm-1": 346, "symmetry": "Au", "allowed_in": "infrared", "gruneisen_parameter": 0.56, "slope_cm-1_per_GPa": 2.1, "kinetic_energy_and_motion": "Ti 55%, O 33%"}, {"frequency_cm-1": 355, "symmetry": "Au", "allowed_in": "infrared", "gruneisen_parameter": 0.63, "slope_cm-1_per_GPa": 2.4, "kinetic_energy_and_motion": "O 90%"}, {"frequency_cm-1": 373, "symmetry": "Bu", "allowed_in": "infrared", "gruneisen_parameter": 1.19, "slope_cm-1_per_GPa": 4.8, "kinetic_energy_and_motion": "O 94%"}, {"frequency_cm-1": 374, "symmetry": "Bg", "allowed_in": "Raman", "gruneisen_parameter": 0.45, "slope_cm-1_per_GPa": 1.9, "kinetic_energy_and_motion": "O 65%, Ti 28%"}, {"frequency_cm-1": 389, "symmetry": "Ag", "allowed_in": "Raman", "gruneisen_parameter": 0.95, "slope_cm-1_per_GPa": 4.0, "kinetic_energy_and_motion": "O 93%"}, {"frequency_cm-1": 410, "symmetry": "Au", "allowed_in": "infrared", "gruneisen_parameter": 0.75, "slope_cm-1_per_GPa": 3.4, "kinetic_energy_and_motion": "O 93%; bends PO₄ groups"}, {"frequency_cm-1": 417, "symmetry": "Ag", "allowed_in": "Raman", "gruneisen_parameter": 0.66, "slope_cm-1_per_GPa": 3.0, "kinetic_energy_and_motion": "O 97%; bends PO₄ groups"}, {"frequency_cm-1": 424, "symmetry": "Bg", "allowed_in": "Raman", "gruneisen_parameter": 0.53, "slope_cm-1_per_GPa": 2.4, "kinetic_energy_and_motion": "O 73%, Ti 26%; bends PO₄ groups"}, {"frequency_cm-1": 428, "symmetry": "Bu", "allowed_in": "infrared", "gruneisen_parameter": 0.94, "slope_cm-1_per_GPa": 4.4, "kinetic_energy_and_motion": "O 94%"}, {"frequency_cm-1": 462, "symmetry": "Bg", "allowed_in": "Raman", "gruneisen_parameter": 0.87, "slope_cm-1_per_GPa": 4.4, "kinetic_energy_and_motion": "O 86%; bends PO₄ groups"}, {"frequency_cm-1": 471, "symmetry": "Ag", "allowed_in": "Raman", "gruneisen_parameter": 0.32, "slope_cm-1_per_GPa": 1.6, "kinetic_energy_and_motion": "O 98%; bends PO₄ groups"}, {"frequency_cm-1": 484, "symmetry": "Au", "allowed_in": "infrared", "gruneisen_parameter": 0.47, "slope_cm-1_per_GPa": 2.5, "kinetic_energy_and_motion": "O 88%; bends PO₄ groups"}, {"frequency_cm-1": 513, "symmetry": "Bu", "allowed_in": "infrared", "gruneisen_parameter": 0.52, "slope_cm-1_per_GPa": 2.9, "kinetic_energy_and_motion": "O 97%; bends PO₄ groups"}, {"frequency_cm-1": 522, "symmetry": "Au", "allowed_in": "infrared", "gruneisen_parameter": 1.38, "slope_cm-1_per_GPa": 7.9, "kinetic_energy_and_motion": "O 64%, Ti 20%, P 16%; bends PO₄ groups"}, {"frequency_cm-1": 533, "symmetry": "Bg", "allowed_in": "Raman", "gruneisen_parameter": 2.06, "slope_cm-1_per_GPa": 12.0, "kinetic_energy_and_motion": "O 57%, Ti 38%; stretches Ti–O"}, {"frequency_cm-1": 545, "symmetry": "Bu", "allowed_in": "infrared", "gruneisen_parameter": 0.37, "slope_cm-1_per_GPa": 2.2, "kinetic_energy_and_motion": "O 62%, P 32%; bends PO₄ groups"}, {"frequency_cm-1": 553, "symmetry": "Au", "allowed_in": "infrared", "gruneisen_parameter": 1.14, "slope_cm-1_per_GPa": 6.9, "kinetic_energy_and_motion": "O 56%, P 23%, Ti 20%; bends PO₄ groups"}, {"frequency_cm-1": 568, "symmetry": "Ag", "allowed_in": "Raman", "gruneisen_parameter": -0.91, "slope_cm-1_per_GPa": -5.6, "kinetic_energy_and_motion": "O 85%; stretches Ti–O"}, {"frequency_cm-1": 576, "symmetry": "Bu", "allowed_in": "infrared", "gruneisen_parameter": -1.02, "slope_cm-1_per_GPa": -6.4, "kinetic_energy_and_motion": "O 81%; stretches Ti–O"}, {"frequency_cm-1": 584, "symmetry": "Bg", "allowed_in": "Raman", "gruneisen_parameter": 0.38, "slope_cm-1_per_GPa": 2.4, "kinetic_energy_and_motion": "O 76%, P 23%; bends PO₄ groups"}, {"frequency_cm-1": 592, "symmetry": "Au", "allowed_in": "infrared", "gruneisen_parameter": 0.29, "slope_cm-1_per_GPa": 1.9, "kinetic_energy_and_motion": "O 67%, P 24%; bends PO₄ groups"}, {"frequency_cm-1": 595, "symmetry": "Ag", "allowed_in": "Raman", "gruneisen_parameter": 0.55, "slope_cm-1_per_GPa": 3.6, "kinetic_energy_and_motion": "O 69%, P 23%; bends PO₄ groups"}, {"frequency_cm-1": 596, "symmetry": "Bg", "allowed_in": "Raman", "gruneisen_parameter": 0.16, "slope_cm-1_per_GPa": 1.0, "kinetic_energy_and_motion": "O 73%, P 22%; bends PO₄ groups"}, {"frequency_cm-1": 596, "symmetry": "Ag", "allowed_in": "Raman", "gruneisen_parameter": 0.12, "slope_cm-1_per_GPa": 0.8, "kinetic_energy_and_motion": "O 76%, P 23%; bends PO₄ groups"}, {"frequency_cm-1": 597, "symmetry": "Bu", "allowed_in": "infrared", "gruneisen_parameter": 0.04, "slope_cm-1_per_GPa": 0.2, "kinetic_energy_and_motion": "O 78%, P 19%; bends PO₄ groups"}, {"frequency_cm-1": 603, "symmetry": "Au", "allowed_in": "infrared", "gruneisen_parameter": 0.34, "slope_cm-1_per_GPa": 2.2, "kinetic_energy_and_motion": "O 76%, P 23%; bends PO₄ groups"}, {"frequency_cm-1": 609, "symmetry": "Bg", "allowed_in": "Raman", "gruneisen_parameter": 0.48, "slope_cm-1_per_GPa": 3.2, "kinetic_energy_and_motion": "O 69%, P 22%; bends PO₄ groups"}, {"frequency_cm-1": 610, "symmetry": "Bu", "allowed_in": "infrared", "gruneisen_parameter": 0.08, "slope_cm-1_per_GPa": 0.5, "kinetic_energy_and_motion": "O 81%; bends PO₄ groups"}, {"frequency_cm-1": 615, "symmetry": "Ag", "allowed_in": "Raman", "gruneisen_parameter": -0.17, "slope_cm-1_per_GPa": -1.1, "kinetic_energy_and_motion": "O 81%; bends PO₄ groups"}, {"frequency_cm-1": 858, "symmetry": "Au", "allowed_in": "infrared", "gruneisen_parameter": -0.04, "slope_cm-1_per_GPa": -0.4, "kinetic_energy_and_motion": "O 77%, Ti 17%; stretches Ti–O"}, {"frequency_cm-1": 861, "symmetry": "Bg", "allowed_in": "Raman", "gruneisen_parameter": -0.02, "slope_cm-1_per_GPa": -0.2, "kinetic_energy_and_motion": "O 76%, Ti 17%; stretches Ti–O"}, {"frequency_cm-1": 965, "symmetry": "Au", "allowed_in": "infrared", "gruneisen_parameter": 0.49, "slope_cm-1_per_GPa": 5.2, "kinetic_energy_and_motion": "O 76%, P 22%; stretches P–O"}, {"frequency_cm-1": 967, "symmetry": "Bu", "allowed_in": "infrared", "gruneisen_parameter": 0.41, "slope_cm-1_per_GPa": 4.3, "kinetic_energy_and_motion": "O 61%, P 38%; stretches P–O antisymmetrically"}, {"frequency_cm-1": 969, "symmetry": "Bg", "allowed_in": "Raman", "gruneisen_parameter": 0.52, "slope_cm-1_per_GPa": 5.5, "kinetic_energy_and_motion": "O 78%, P 21%; stretches P–O"}, {"frequency_cm-1": 972, "symmetry": "Ag", "allowed_in": "Raman", "gruneisen_parameter": 0.66, "slope_cm-1_per_GPa": 6.9, "kinetic_energy_and_motion": "O 63%, P 36%; stretches P–O antisymmetrically"}, {"frequency_cm-1": 979, "symmetry": "Ag", "allowed_in": "Raman", "gruneisen_parameter": 0.42, "slope_cm-1_per_GPa": 4.5, "kinetic_energy_and_motion": "O 69%, P 30%; stretches P–O"}, {"frequency_cm-1": 980, "symmetry": "Au", "allowed_in": "infrared", "gruneisen_parameter": 0.61, "slope_cm-1_per_GPa": 6.5, "kinetic_energy_and_motion": "O 63%, P 37%; stretches P–O antisymmetrically"}, {"frequency_cm-1": 980, "symmetry": "Bg", "allowed_in": "Raman", "gruneisen_parameter": 0.43, "slope_cm-1_per_GPa": 4.6, "kinetic_energy_and_motion": "O 67%, P 32%; stretches P–O antisymmetrically"}, {"frequency_cm-1": 981, "symmetry": "Bu", "allowed_in": "infrared", "gruneisen_parameter": 0.35, "slope_cm-1_per_GPa": 3.7, "kinetic_energy_and_motion": "O 89%; stretches P–O"}, {"frequency_cm-1": 984, "symmetry": "Bu", "allowed_in": "infrared", "gruneisen_parameter": 0.57, "slope_cm-1_per_GPa": 6.1, "kinetic_energy_and_motion": "O 65%, P 35%; stretches P–O antisymmetrically"}, {"frequency_cm-1": 998, "symmetry": "Ag", "allowed_in": "Raman", "gruneisen_parameter": 0.47, "slope_cm-1_per_GPa": 5.1, "kinetic_energy_and_motion": "O 57%, P 41%; stretches P–O antisymmetrically"}, {"frequency_cm-1": 1003, "symmetry": "Au", "allowed_in": "infrared", "gruneisen_parameter": 0.33, "slope_cm-1_per_GPa": 3.6, "kinetic_energy_and_motion": "O 74%, P 25%; stretches P–O"}, {"frequency_cm-1": 1012, "symmetry": "Ag", "allowed_in": "Raman", "gruneisen_parameter": 0.32, "slope_cm-1_per_GPa": 3.5, "kinetic_energy_and_motion": "O 81%, P 19%; stretches P–O"}, {"frequency_cm-1": 1020, "symmetry": "Bg", "allowed_in": "Raman", "gruneisen_parameter": 0.37, "slope_cm-1_per_GPa": 4.1, "kinetic_energy_and_motion": "O 69%, P 30%; stretches P–O antisymmetrically"}, {"frequency_cm-1": 1072, "symmetry": "Au", "allowed_in": "infrared", "gruneisen_parameter": 0.3, "slope_cm-1_per_GPa": 3.5, "kinetic_energy_and_motion": "O 69%, P 31%; stretches P–O antisymmetrically"}, {"frequency_cm-1": 1094, "symmetry": "Bg", "allowed_in": "Raman", "gruneisen_parameter": 0.43, "slope_cm-1_per_GPa": 5.1, "kinetic_energy_and_motion": "O 66%, P 33%; stretches P–O antisymmetrically"}, {"frequency_cm-1": 1137, "symmetry": "Bu", "allowed_in": "infrared", "gruneisen_parameter": 0.36, "slope_cm-1_per_GPa": 4.4, "kinetic_energy_and_motion": "O 60%, P 40%; stretches P–O antisymmetrically"}], "bulk_modulus_GPa": 92, "percent_change_of_axes_for_1_percent_of_volume": {"a": 0.54, "b": 0.14, "c": 0.44}}, "structure": {"cell": {"a": 6.609, "b": 8.505, "c": 7.084, "beta": 115.03}, "sites": [["Na", "4e", 0.249, 0.0799, 0.231], ["Ti", "4e", 0.2518, 0.7433, 0.9851], ["P", "4e", 0.2496, 0.0701, 0.7493], ["O", "4e", 0.0647, 0.1776, 0.5969], ["O", "4e", 0.1582, 0.534, 0.3746], ["O", "4e", 0.2513, 0.681, 0.7509], ["O", "4e", 0.3456, 0.532, 0.1265], ["O", "4e", 0.4297, 0.1811, 0.8998]], "relaxed_in": "r²SCAN", "starting_structure": "a calculated one from the Materials Project"}, "ground_state": {"method": "r²SCAN", "program": "dft", "energy_above_hull_meV_per_atom": 0, "magnetic_order": "none"}, "notes_on_the_results": {"notes": ["A separate calculation of its harmonic spectrum, by frozen waves, found no imaginary mode at its own wavevectors.", "The remaining notes are on the crystal's structure and ground state.", "Learned potentials relaxed some other structures of this formula and put them higher, and DFT didn't calculate them, so one may still be lower."]}, "run_times": {"this_property": ["r²SCAN relaxation in a fixed cell, 7 runs (32 atoms, 120 k-points): from 20 s (2 steps) to 52 s (7 steps) on 16 vCPUs (AMD EPYC), summing to 4.2 min.", "r²SCAN DFPT Γ-point phonons with their ground state, 3 runs (32 atoms, 24 k-points): 65 s to 2.0 min each on 16 vCPUs (Intel Xeon), summing to 4.5 min.", "Together these used 2.3 vCPU-hours."]}}